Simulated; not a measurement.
{"material": "amorphous La₂O₃", "defect": "B in place of La", "method": "These results are calculated by density functional theory, in the hybrid HSE06 unless a key names another functional. The film is modelled by 6 periodic cells, with no surface, which were chosen from 9 for a low energy and a wide gap. First the learned potential PET-MAD-S 1.6 quenched them from the melt at about 400 K/ps, with springs to keep hot anions from pairing. r²SCAN then aged each by keeping whichever of over 100 local disturbances lowered it, and r²SCAN+rVV10 relaxed it to zero stress. Plain r²SCAN then relaxed its atoms once more. Each site is a random La atom of a cell. The film only relaxes about the defect, and isn't melted or annealed with it, so an impurity that was there during growth may be bonded otherwise. Our plane-wave PAW DFT code relaxed each charge at fixed volume and spin, first in r²SCAN (500 eV) from distorted starts and from the neighbouring charges' structures, and then in HSE06 (450 eV) from the best of those, at Γ. Spin–orbit coupling and zero-point motion are left out. Charged cells have Kumagai and Oba's correction, and vertical levels that of Gake et al., both in our own code, with the film's dielectric constants from perturbation theory in r²SCAN, at Γ in one to three of its cells.", "known_error": "In our tests, mostly on vacancies, H and main-group guests in oxides and nitrides, a site's thermodynamic level in HSE06 moved by 0.05 eV in VASP at the same structures (root mean square), by 0.2 in a cell four times as large, and by 0.2 with 60% more starts, which moved a mean of six sites by 0.1. Most hardly moved, and a few by 1 eV or more. Those starts moved HSE06's vertical levels by 0.4 eV, and formation energies in both HSE06 and r²SCAN by 0.2, apart from two sites in Si₃N₄. Where we compared them, HSE06's gaps of such cells lay from about 1.5 eV under measured ones (SiO₂ and AlN) to about 1 over (Nb₂O₅), so whether a level near an edge is in a real film's gap isn't settled.", "check_against_measurements": "In HSE06, eleven vertical levels in amorphous oxides were 0.9 eV from measured absorption, photoemission and detrapping energies (root mean square), which misses our bar of 0.6, though an absorption also has the attraction that these leave out. The error in a change was 1.2 eV, against 2.1 for predicting none. HSE06's thermodynamic levels in two silicate glasses failed against redox potentials in melts: under 80% of pairs were in order, and changes were worse than predicting none. A melt compensates each charge and these cells don't, and the errors follow the defect's charge, by about 1 eV for each unit.", "definitions": "A level is the Fermi level at which two relaxed charges are equal in energy, whatever barrier lies between them. A vertical level keeps the atoms of its first charge, and has no attraction between electron and hole. Each method's edges are its own highest filled and lowest empty levels of the same cell with nothing added. They can be tail states, and they and the film's own traps can lie on the miscoordinated atoms that a fast quench leaves. U is the level at which a charge gains an electron less that at which it loses one. It is given only at sites where every carrier is on or beside the defect, and the spin on the B changes in both steps with no bond between anions made or broken, so its mean needn't be the difference of the mean levels. A carrier counts as spread if under about half of it lies in a sphere of 15 atoms' volume. So small a cell can't hold a shallow, hydrogen-like state. A state with no unpaired electron is spin-restricted. Each method has its own state of each charge, which is the lowest that it found, except that one with a spread carrier has to be 0.7 eV lower to count, and one with a carrier trapped elsewhere 0.5 eV. Charges that weren't tried can be lower, as the film itself can trap further carriers. A bond is any contact within 0.45 Å of the covalent radii's sum that no third atom bridges at over 80°. Formation energies have the Fermi level at the method's own valence edge, and exchange atoms with α-rhombohedral B and double hcp La. They leave out what the glass itself gained, where undoing the defect shows a gain. If the B held all the change, its formal valence would be the charge plus 3. An atom's spin or share is that in its Voronoi cell.", "charges_tried": ["+1", "0", "−1"], "site": "2 of 6", "place_angstrom": [6.01, 4.24, 5.28], "bonds_of_the_La_that_was_there_in_r2scan": "O at 2.26, O at 2.35, O at 2.42, O at 2.44, O at 2.46, O at 2.81 Å", "the_host_cells_atoms_by_number_of_bonds_in_r2scan": {"La": {"5": 3, "6": 22, "7": 17}, "O": {"3": 2, "4": 45, "5": 16}}, "structure_before_relaxing_made_from_the_r2scan_host": {"lattice_angstrom": [[12.335, 0.01, 0.877], [-0.002, 11.913, -0.196], [0.878, -0.191, 12.396]], "positions_angstrom": {"La1": [11.72, 5.11, 2.46], "La2": [-0.55, 11.29, 6.89], "La3": [0.9, 1.71, 1.1], "La4": [11.91, 8.24, 10.0], "La5": [2.47, 1.95, 6.88], "La6": [9.35, 4.81, 5.57], "La7": [5.28, 7.83, 4.28], "La8": [2.35, 6.82, 10.93], "La9": [1.89, 8.21, 2.51], "La10": [5.73, 7.85, 12.79], "La11": [8.53, 6.84, 8.87], "La12": [2.26, 8.27, 6.53], "La13": [7.99, 1.18, 5.45], "La14": [11.58, 1.24, 11.37], "La15": [8.39, 9.95, 6.96], "La16": [12.45, 4.73, 8.74], "La17": [10.78, 10.87, 4.15], "La18": [6.68, 4.96, 1.93], "La19": [8.9, 7.6, 3.57], "La20": [12.09, 2.6, 5.4], "La21": [7.6, 1.67, 12.26], "La22": [9.28, 2.29, 2.24], "La23": [8.81, 10.61, 10.52], "La24": [4.78, 1.64, 3.23], "La25": [5.71, 0.94, 9.25], "La26": [4.99, 11.0, 5.89], "La27": [4.18, 5.23, 8.03], "La28": [11.47, 10.15, 0.89], "La29": [1.86, 11.37, 3.78], "La30": [7.36, 10.86, 2.18], "La31": [6.46, 4.61, 10.71], "La32": [4.02, 11.33, 0.02], "La33": [5.31, 8.68, 8.92], "La34": [8.42, 8.11, 0.33], "La35": [2.36, 10.85, 9.66], "La36": [3.16, 4.82, 1.18], "La37": [2.68, 2.66, 10.33], "La38": [10.42, 4.86, 11.69], "La39": [9.26, 2.66, 8.71], "La40": [11.43, 7.8, 6.16], "La41": [2.6, 4.99, 4.57], "O42": [13.7, 0.99, 9.83], "O43": [10.68, 9.62, 11.58], "O44": [9.04, 0.3, 3.48], "O45": [5.75, 0.48, 1.49], "O46": [4.12, 3.51, 6.28], "O47": [9.9, 0.02, 6.37], "O48": [3.83, 12.54, 10.68], "O49": [4.22, 10.81, 8.15], "O50": [10.41, 9.34, 8.23], "O51": [6.82, 8.51, 2.63], "O52": [7.16, 2.91, 3.63], "O53": [9.44, 6.22, 1.58], "O54": [1.07, 9.84, 7.94], "O55": [4.53, 5.93, 11.65], "O56": [6.68, -0.18, 10.95], "O57": [13.6, 3.72, 6.82], "O58": [6.92, 11.98, 7.09], "O59": [12.28, 0.83, 3.84], "O60": [8.77, 4.7, 9.81], "O61": [4.46, 9.42, 14.0], "O62": [2.85, 0.79, 2.04], "O63": [1.49, 7.08, 4.57], "O64": [8.97, 3.46, 13.06], "O65": [13.6, 8.9, 11.7], "O66": [9.36, 6.72, 6.78], "O67": [0.82, 0.82, 5.74], "O68": [2.44, 3.52, 12.39], "O69": [7.61, 9.08, 9.07], "O70": [3.99, 6.8, 2.36], "O71": [4.2, 6.32, 5.82], "O72": [7.81, 3.28, 6.62], "O73": [9.55, 9.46, 2.18], "O74": [2.21, 4.11, 8.59], "O75": [9.97, 7.04, 10.69], "O76": [10.15, 0.45, 9.63], "O77": [0.04, 12.14, -0.8], "O78": [4.74, 3.26, 9.47], "O79": [6.17, 6.3, 8.95], "O80": [8.75, 0.69, 0.34], "O81": [6.63, 6.41, 0.06], "O82": [4.5, 4.07, 3.35], "O83": [7.11, 6.02, 4.21], "O84": [11.06, 3.02, 0.91], "O85": [7.36, 2.37, 10.06], "O86": [0.24, 6.95, 7.19], "O87": [5.2, 3.7, 0.49], "O88": [6.73, 9.67, 0.01], "O89": [1.15, 6.62, 0.94], "O90": [3.41, 9.48, 4.81], "O91": [10.41, 3.51, 3.92], "O92": [3.61, 9.33, -1.38], "O93": [6.29, -0.03, 4.3], "O94": [11.18, 3.22, 10.17], "O95": [3.25, 7.37, 8.6], "O96": [12.62, 5.98, 11.01], "O97": [12.51, -1.95, 6.03], "O98": [9.59, 9.13, 5.15], "O99": [1.11, 3.88, 2.87], "O100": [6.24, 9.04, 6.2], "O101": [10.73, 3.74, 7.1], "O102": [12.7, 9.93, 2.89], "O103": [10.87, 6.38, 4.28], "O104": [3.54, 0.73, 5.07], "B105": [6.01, 4.24, 5.28]}}, "gap_in_hse06_ev": 4.82, "gap_in_r2scan_ev": 3.8, "levels": [{"charges": "+1/0", "above_valence_edge_in_hse06_ev": 0.81, "below_conduction_edge_in_hse06_ev": 4.02, "above_valence_edge_in_r2scan_ev": 0.19, "notes_on_hse06": ["Here a carrier lies mainly on the film's atoms beyond the defect's first neighbours at charge +1, in a trap that the film has anyway or that the defect made."]}, {"charges": "0/−1", "above_valence_edge_in_hse06_ev": 3.87, "below_conduction_edge_in_hse06_ev": 0.95, "above_valence_edge_in_r2scan_ev": 3.11, "notes_on_hse06": ["Here a carrier lies mainly on the film's atoms beyond the defect's first neighbours at charge −1, in a trap that the film has anyway or that the defect made."]}], "states_in_hse06": [{"charge": "+1", "unpaired_electrons": 1, "carriers": "some trapped elsewhere in the film", "lowest_of_the_charges_tried_at_fermi_levels": "below 0.81 eV", "formation_energy_in_r2scan_ev": 1.3, "correction_included_in_hse06_ev": -0.14, "bonds_of_the_added_B": "O at 1.36, O at 1.37, O at 1.41 Å", "atoms_with_most_spin": [{"atom": "O60", "spin": 0.71, "from_the_added_atom_angstrom": 6.8, "bonds": "La at 2.51, La at 2.52, La at 2.58, La at 2.59 Å"}, {"atom": "O85", "spin": 0.22, "from_the_added_atom_angstrom": 6.3, "bonds": "La at 2.31, La at 2.38, La at 2.39, La at 2.43 Å"}], "other_minima": [{"uncorrected_energy_over_this_in_hse06_ev": 0.43, "unpaired_electrons": 1}, {"uncorrected_energy_over_this_in_hse06_ev": 0.75, "unpaired_electrons": 1}, {"uncorrected_energy_over_this_in_hse06_ev": 0.81, "unpaired_electrons": 1, "carriers": "on or beside the defect"}], "unpaired_electrons_tried_in_either_method": [1], "starts": {"HSE06": 4, "r²SCAN": 17}, "largest_force_ev_per_angstrom": 0.027, "relaxed_positions_of_atoms_that_moved_over_0.15_angstrom": {"La1": [11.79, 5.44, 2.58], "La2": [-0.69, 11.18, 6.84], "La3": [0.89, 1.89, 1.17], "La5": [2.29, 1.98, 6.73], "La6": [8.63, 4.73, 5.84], "La7": [5.35, 7.55, 4.42], "La8": [2.52, 6.99, 10.92], "La9": [2.01, 8.4, 2.45], "La10": [5.94, 7.82, 13.03], "La11": [8.55, 6.97, 9.0], "La12": [2.13, 8.42, 6.41], "La13": [7.79, 1.24, 5.48], "La14": [11.79, 1.22, 11.24], "La15": [8.26, 9.86, 6.89], "La16": [12.66, 4.81, 8.84], "La17": [10.58, 10.87, 4.15], "La18": [6.64, 4.88, 2.14], "La20": [11.76, 2.81, 5.43], "La21": [7.87, 1.75, 12.37], "La22": [9.67, 2.13, 2.38], "La23": [8.92, 10.56, 10.38], "La24": [4.6, 1.39, 3.1], "La25": [6.21, 1.35, 9.04], "La26": [4.83, 10.87, 5.74], "La27": [4.37, 5.13, 7.8], "La28": [11.52, 10.32, 0.88], "La29": [1.6, 11.43, 3.83], "La31": [6.46, 4.76, 10.85], "La32": [4.36, 11.22, -0.51], "La33": [5.23, 8.48, 8.63], "La35": [2.47, 10.75, 9.46], "La37": [2.97, 2.51, 10.17], "La38": [10.72, 4.83, 11.98], "La39": [9.56, 2.7, 8.78], "La40": [11.29, 7.57, 6.13], "La41": [2.39, 5.16, 4.52], "O42": [13.84, 0.99, 9.68], "O44": [8.79, 0.25, 3.51], "O45": [5.76, 0.49, 1.33], "O46": [4.3, 3.67, 5.81], "O47": [9.64, -0.18, 6.39], "O48": [4.23, 12.45, 10.05], "O49": [3.66, 9.96, 7.58], "O50": [10.19, 9.37, 8.46], "O52": [6.23, 3.02, 4.45], "O53": [9.81, 6.48, 1.52], "O54": [0.86, 9.84, 8.01], "O55": [4.67, 6.08, 11.81], "O56": [7.06, 0.08, 10.78], "O57": [13.51, 3.81, 6.74], "O58": [6.66, 11.84, 6.99], "O59": [11.69, 1.12, 3.62], "O60": [8.88, 4.7, 10.16], "O61": [4.48, 9.43, 13.55], "O62": [2.59, 0.79, 2.24], "O63": [1.14, 7.06, 4.25], "O64": [9.09, 3.41, 13.62], "O66": [9.17, 6.71, 6.94], "O67": [0.5, 0.94, 5.62], "O68": [2.86, 3.29, 12.27], "O71": [3.74, 6.6, 5.87], "O72": [7.85, 2.85, 7.22], "O74": [2.44, 3.87, 8.34], "O75": [10.06, 6.89, 10.81], "O76": [10.31, 0.47, 9.61], "O77": [0.19, 12.3, -0.83], "O78": [4.99, 3.38, 9.43], "O79": [6.29, 6.22, 8.89], "O80": [9.09, 0.89, 0.32], "O81": [6.78, 6.35, 0.29], "O82": [4.37, 4.02, 3.46], "O84": [11.22, 3.49, 1.22], "O85": [7.69, 2.74, 10.28], "O90": [3.16, 9.51, 4.51], "O91": [9.49, 3.01, 4.57], "O92": [3.45, 9.57, -1.87], "O93": [6.07, -0.11, 4.16], "O94": [11.43, 3.3, 10.31], "O95": [3.31, 7.0, 8.73], "O96": [12.8, 6.0, 11.01], "O97": [12.42, -2.03, 6.13], "O99": [0.94, 3.92, 2.83], "O101": [10.7, 3.95, 7.27], "O102": [12.63, 10.06, 2.94], "O103": [10.49, 6.06, 4.43], "O104": [3.38, 0.67, 5.11], "B105": [5.02, 3.62, 4.65]}}, {"charge": "0", "unpaired_electrons": 0, "lowest_of_the_charges_tried_at_fermi_levels": "above 0.81 eV and below 3.87 eV", "formation_energy_in_r2scan_ev": 1.49, "bonds_of_the_added_B": "O at 1.36, O at 1.37, O at 1.41 Å", "other_minima": [{"uncorrected_energy_over_this_in_hse06_ev": 0.69, "unpaired_electrons": 0}], "unpaired_electrons_tried_in_either_method": [0], "starts": {"HSE06": 3, "r²SCAN": 16}, "largest_force_ev_per_angstrom": 0.044, "relaxed_positions_of_atoms_that_moved_over_0.15_angstrom": {"La1": [11.77, 5.35, 2.44], "La2": [-0.74, 11.21, 6.86], "La3": [0.85, 1.86, 1.19], "La5": [2.25, 1.98, 6.72], "La6": [8.63, 4.7, 5.86], "La7": [5.37, 7.49, 4.41], "La8": [2.54, 7.0, 10.88], "La9": [2.03, 8.34, 2.44], "La10": [5.99, 7.72, 12.98], "La11": [8.59, 6.9, 9.01], "La13": [7.77, 1.21, 5.52], "La14": [11.71, 1.25, 11.3], "La15": [8.25, 9.79, 6.89], "La16": [12.61, 4.81, 8.88], "La17": [10.56, 10.83, 4.17], "La18": [6.6, 4.81, 2.13], "La20": [11.72, 2.81, 5.44], "La21": [7.78, 1.64, 12.38], "La22": [9.61, 2.09, 2.39], "La23": [8.9, 10.53, 10.38], "La24": [4.55, 1.34, 3.13], "La25": [6.1, 1.19, 9.1], "La26": [4.8, 10.82, 5.75], "La27": [4.35, 5.1, 7.79], "La28": [11.55, 10.32, 0.89], "La29": [1.56, 11.38, 3.85], "La30": [7.22, 10.77, 2.23], "La32": [4.26, 11.15, -0.44], "La33": [5.25, 8.45, 8.66], "La34": [8.56, 8.23, 0.38], "La35": [2.43, 10.74, 9.46], "La37": [2.91, 2.5, 10.17], "La38": [10.37, 4.89, 11.88], "La39": [9.42, 2.78, 8.87], "La40": [11.31, 7.56, 6.1], "La41": [2.36, 5.11, 4.49], "O42": [13.8, 1.0, 9.67], "O44": [8.74, 0.21, 3.53], "O46": [4.26, 3.61, 5.8], "O47": [9.61, -0.22, 6.39], "O48": [4.14, 12.41, 10.13], "O49": [3.68, 9.95, 7.62], "O50": [10.18, 9.42, 8.47], "O52": [6.19, 2.96, 4.45], "O53": [9.8, 6.44, 1.49], "O54": [0.86, 9.84, 7.96], "O55": [4.71, 6.02, 11.76], "O56": [6.94, -0.1, 10.84], "O57": [13.47, 3.81, 6.74], "O58": [6.65, 11.76, 7.0], "O59": [11.64, 1.07, 3.61], "O60": [8.83, 4.78, 10.02], "O61": [4.52, 9.31, 13.57], "O62": [2.57, 0.7, 2.23], "O63": [1.2, 7.08, 4.31], "O64": [9.04, 3.37, 13.55], "O66": [9.19, 6.73, 6.9], "O67": [0.48, 0.94, 5.62], "O68": [2.78, 3.29, 12.26], "O71": [3.75, 6.53, 5.84], "O72": [7.81, 2.87, 7.19], "O74": [2.39, 3.87, 8.35], "O75": [10.06, 7.05, 10.84], "O77": [0.17, 12.29, -0.84], "O78": [4.94, 3.31, 9.39], "O79": [6.25, 6.17, 8.86], "O80": [9.03, 0.85, 0.35], "O81": [6.89, 6.26, 0.28], "O82": [4.33, 3.96, 3.45], "O84": [11.22, 3.31, 1.26], "O85": [7.52, 2.49, 10.3], "O89": [1.3, 6.61, 0.93], "O90": [3.13, 9.48, 4.53], "O91": [9.45, 2.98, 4.56], "O92": [3.41, 9.47, -1.84], "O93": [6.04, -0.15, 4.18], "O94": [11.34, 3.34, 10.37], "O95": [3.28, 7.02, 8.64], "O96": [12.84, 6.08, 10.94], "O97": [12.3, -2.0, 6.09], "O98": [9.53, 8.95, 5.1], "O99": [0.91, 3.89, 2.83], "O100": [6.14, 8.87, 6.14], "O101": [10.64, 3.92, 7.25], "O103": [10.57, 6.03, 4.36], "O104": [3.34, 0.63, 5.13], "B105": [4.98, 3.57, 4.64]}}, {"charge": "−1", "unpaired_electrons": 1, "carriers": "some trapped elsewhere in the film", "lowest_of_the_charges_tried_at_fermi_levels": "above 3.87 eV", "formation_energy_in_r2scan_ev": 4.6, "correction_included_in_hse06_ev": 0.25, "bonds_of_the_added_B": "O at 1.36, O at 1.37, O at 1.42 Å", "atoms_with_most_spin": [{"atom": "La5", "spin": 0.23, "from_the_added_atom_angstrom": 3.9, "bonds": "O at 2.35, O at 2.35, O at 2.36, O at 2.49, O at 2.52, O at 2.81 Å"}, {"atom": "La25", "spin": 0.2, "from_the_added_atom_angstrom": 5.2, "bonds": "O at 2.30, O at 2.34, O at 2.38, O at 2.49, O at 2.49 Å"}, {"atom": "La26", "spin": 0.14, "from_the_added_atom_angstrom": 4.8, "bonds": "O at 2.38, O at 2.39, O at 2.42, O at 2.43, O at 2.45, O at 2.51 Å"}], "other_minima": [{"uncorrected_energy_over_this_in_hse06_ev": 0.69, "unpaired_electrons": 1}], "unpaired_electrons_tried_in_either_method": [1], "starts": {"HSE06": 3, "r²SCAN": 17}, "largest_force_ev_per_angstrom": 0.037, "relaxed_positions_of_atoms_that_moved_over_0.15_angstrom": {"La1": [11.75, 5.35, 2.46], "La2": [-0.75, 11.23, 6.84], "La3": [0.84, 1.86, 1.15], "La5": [2.27, 1.94, 6.73], "La6": [8.63, 4.73, 5.82], "La7": [5.34, 7.61, 4.39], "La9": [2.02, 8.32, 2.48], "La11": [8.6, 6.89, 9.01], "La13": [7.76, 1.23, 5.54], "La15": [8.24, 9.81, 6.9], "La17": [10.55, 10.86, 4.16], "La18": [6.58, 4.92, 2.09], "La20": [11.74, 2.8, 5.43], "La21": [7.73, 1.68, 12.39], "La22": [9.57, 2.11, 2.37], "La24": [4.54, 1.36, 3.18], "La25": [5.98, 1.15, 9.14], "La26": [4.77, 10.92, 5.91], "La27": [4.36, 5.08, 7.78], "La29": [1.57, 11.34, 3.83], "La30": [7.18, 10.78, 2.28], "La32": [4.16, 11.23, -0.28], "La33": [5.26, 8.43, 8.8], "La34": [8.5, 8.23, 0.39], "La35": [2.36, 10.84, 9.42], "La37": [2.88, 2.52, 10.14], "La38": [10.47, 4.92, 11.84], "La39": [9.37, 2.78, 8.87], "La40": [11.32, 7.61, 6.11], "La41": [2.4, 5.11, 4.49], "O42": [13.66, 0.97, 9.69], "O44": [8.72, 0.24, 3.55], "O46": [4.27, 3.65, 5.75], "O47": [9.62, -0.18, 6.39], "O48": [4.03, 12.39, 10.34], "O49": [3.7, 9.86, 7.76], "O50": [10.2, 9.4, 8.45], "O52": [6.23, 3.01, 4.43], "O53": [9.76, 6.44, 1.51], "O54": [0.85, 9.86, 7.94], "O56": [6.86, -0.1, 10.91], "O57": [13.49, 3.81, 6.71], "O58": [6.74, 11.77, 7.09], "O59": [11.64, 1.09, 3.58], "O60": [8.85, 4.77, 10.03], "O61": [4.55, 9.4, 13.8], "O62": [2.61, 0.71, 2.13], "O63": [1.22, 7.09, 4.35], "O64": [9.0, 3.41, 13.55], "O66": [9.21, 6.72, 6.89], "O67": [0.48, 0.92, 5.58], "O68": [2.7, 3.35, 12.22], "O71": [3.78, 6.53, 5.84], "O72": [7.81, 2.95, 7.15], "O74": [2.38, 3.88, 8.32], "O75": [10.05, 7.07, 10.84], "O78": [4.91, 3.37, 9.46], "O79": [6.27, 6.18, 8.86], "O80": [8.95, 0.87, 0.34], "O81": [6.77, 6.37, 0.26], "O82": [4.37, 3.99, 3.41], "O84": [11.18, 3.33, 1.24], "O85": [7.47, 2.48, 10.28], "O90": [3.14, 9.49, 4.65], "O91": [9.48, 3.02, 4.55], "O92": [3.7, 9.25, -1.51], "O93": [6.02, -0.12, 4.28], "O94": [11.33, 3.32, 10.34], "O95": [3.28, 6.99, 8.67], "O97": [12.27, -1.97, 6.06], "O98": [9.53, 8.99, 5.11], "O99": [0.93, 3.89, 2.8], "O100": [6.14, 8.93, 6.15], "O101": [10.68, 3.9, 7.27], "O103": [10.59, 6.07, 4.37], "O104": [3.3, 0.63, 5.06], "B105": [5.02, 3.61, 4.61]}}]}